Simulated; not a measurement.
{"title": "Diffusion of Nb through MoP, by Mo vacancies", "series": ["Guests in MoP, on the Mo site", "Nb in conducting borides, oxides and phosphides, on a metal's site"], "method": "Plane-wave PAW DFT in our DFT code, in a neutral periodic cell of the ideal crystal, of fixed size, at 0 K, with no zero-point energy or spin–orbit coupling. The learned potential PET-OMat-S 1.0 proposed starting structures, and gives none of the values. r²SCAN relaxed them with quicker settings: a 2×2×2 k-mesh, a smearing of 0.2 eV, coarser grids, larger cores for a host's late metals, and plane waves that fade out around 390 eV. r²SCAN's energies are single points at those structures, on a 5×5×5 mesh (interpolated from a coarser one) with that cutoff at 450 eV and a search for lower electronic and magnetic states, and are extrapolated from a smearing of 0.1 eV to none. PBEsol, RPBE and optB86b-vdW gave single points on the coarse mesh, with spin only where r²SCAN has moments and with those structures stretched to each one's own lattice, and take r²SCAN's correction for the mesh.", "search": "The potential found 9 forms and tried 61 paths between them. r²SCAN then made 10 relaxations, screened the saddles that could matter by single points, and made 8 climbing-image elastic bands, from bent starts. No saddle's vibrations were calculated. The search allows one vacancy, within 5.8 Å of the guest, and at most one host atom on a wrong site, so it leaves out clusters of vacancies. This is diffusion through the perfect lattice, while in a real film grain boundaries are often much faster.", "definitions": "The migration barrier is the highest saddle of the lowest path found on which the guest can travel without end, over the defect's lowest form. The pair has to travel as a whole, so the vacancy must also get round the guest, or leave it and come back. A binding energy is positive where the two attract. The activation energies are the highest saddle over the lone guest on its site, with and without the cost of making the vacancy, and hold at low temperature while few guests are paired. But where a vacancy costs less than the binding energy, most guests on these sites are paired in equilibrium, so the one with equilibrium vacancies counts from the pair, and equals the migration barrier. Clusters aren't allowed for. A guest that prefers another sort of site has to pay that difference too. A removed host atom goes to a reservoir at either of two limits. Each is where the host meets that pure element (body-centred cubic Mo; black P) or, if that comes first, where the other element's vacancies cost nothing. Each method has its own limits, which are named as in r²SCAN. These are outer bounds, which ignore antisites, the host's other compounds and any that the guest would form. A relaxation volume is by how much the defect would swell the crystal at a fixed shape (which the bulk modulus also assumes), and directions are on the conventional cell's three axes.", "known_errors": "Against measurements, the main method's activation energies with equilibrium vacancies, taken at a pure element's chemical potential or midway between the two and not at these records' narrower limits, were 51% off on average (2.25 eV, and at worst 101% too high, for Mo in MoSi₂) for 10 cases in TiC, ZrC, NbC, NiAl, MoSi₂, TiSi₂, CoSi₂ and TiN, and 9 were too high. That misses our mark for the values. The other functionals erred alike. The cell's size and the search's limits explain a part. The rest, which wasn't tested, is probably that real samples are off stoichiometry, and diffuse by clusters of defects or along boundaries. So diffusion in a real film may be many decades faster. The barrier wasn't checked apart from the other terms. In tests, a final mesh 1.6 times as dense moved 9 barriers by 0.01 eV on average (0.4% of their size, and 0.03 eV at most), and 21 vacancies' formation energies by 0.03 eV on average (1.4% of their size, and 0.13 eV at most). Cells of twice the size moved 14 barriers by 0.09 eV on average (3.0% of their size, and 0.39 eV at most), and 12 vacancies' formation energies by 0.07 eV on average (2.3% of their size, and 0.29 eV at most). VASP in our DFT code's place moved 7 barriers by 0.01 eV on average (0.3% of their size, and 0.02 eV at most), and 4 vacancies' formation energies by 0.01 eV on average (0.3% of their size, and 0.02 eV at most). The search can miss a lower path or form. Of 53 routes that a test searched again, twice as hard and with other potentials, 4 ended with a saddle or a resting form over 0.1 eV lower, and 2 with one that much higher, by up to 23% of the barrier. Binding energies are less sure in proportion. The denser mesh moved 7 of them by 0.03 eV on average (9% of their size, and 0.06 eV at most), and the larger cells moved 10 by 0.04 eV (10%, and 0.14 eV at most).", "doubts": ["Some of these results are doubtful; see the notes after them."], "host": {"name": "MoP", "structure": "WC type", "space_group": "P-6m2 (187)", "r²SCAN lattice constants, Å": [3.236, 3.236, 3.181], "r²SCAN bulk modulus, GPa": 233, "supercell": "128 sites, at least 12.73 Å from their images", "formation energy, eV per atom": {"r²SCAN": -0.71, "PBEsol": -0.76, "RPBE": -0.63, "optB86b-vdW": -0.69}, "r²SCAN mean Bader charges, e": {"Mo": 0.81, "P": -0.81}, "r²SCAN chemical potentials, in eV from the pure elements'": {"Mo-rich": {"Mo": 0.0, "P": -1.41}, "P-rich": {"Mo": -1.41, "P": 0.0}}}, "values": {"migration barrier, eV": {"r²SCAN": 4.05, "PBEsol": 4.2, "RPBE": 3.89, "optB86b-vdW": 4.03}, "vacancy's formation energy, eV": {"against pure Mo": {"r²SCAN": 2.31, "PBEsol": 2.41, "RPBE": 2.08, "optB86b-vdW": 2.24}, "Mo-rich": {"r²SCAN": 2.31, "PBEsol": 2.41, "RPBE": 2.08, "optB86b-vdW": 2.24}, "P-rich": {"r²SCAN": 0.9, "PBEsol": 0.88, "RPBE": 0.82, "optB86b-vdW": 0.87}}, "activation energy with equilibrium vacancies, eV": {"Mo-rich": {"r²SCAN": 6.35, "PBEsol": 6.6, "RPBE": 5.96, "optB86b-vdW": 6.26}, "P-rich": {"r²SCAN": 4.94, "PBEsol": 5.08, "RPBE": 4.71, "optB86b-vdW": 4.89}}, "binding energy of the lowest pair, eV": {"r²SCAN": 0.01, "PBEsol": 0.01, "RPBE": 0.01, "optB86b-vdW": 0.01}, "activation energy at a fixed concentration of vacancies, eV": {"r²SCAN": 4.04, "PBEsol": 4.19, "RPBE": 3.89, "optB86b-vdW": 4.03}, "r²SCAN binding energy of a pair 5.6 Å apart, eV": 0.01, "the path's highest hop that moves the guest": {"in which": "the guest moves 3.22 Å", "its top over the lowest pair, eV": {"r²SCAN": 3.75, "PBEsol": 3.99, "RPBE": 3.65, "optB86b-vdW": 3.83}}, "directions": "That barrier is for travel within the (0 0 1) plane or any equivalent. A vacancy that goes further than 5.8 Å from the guest wasn't tried, and might open more directions at that barrier.", "migration barrier in all three dimensions (an upper bound), eV": {"r²SCAN": 5.4, "PBEsol": 5.72, "RPBE": 5.13, "optB86b-vdW": 5.47}, "agreement": "r²SCAN, PBEsol, RPBE and optB86b-vdW put the migration barrier from 3.89 to 4.20 eV, a spread of 8% of r²SCAN's value."}, "rates": {"about": "Each is log₁₀ of a rate in s⁻¹, as ν exp(−E/kT) with that functional's energy. ν is 4.3 THz, the frequency in a sine-shaped well of the limiting hop's r²SCAN height, length and mass. That leaves out the entropy and the number of equivalent hops, which can add two or more decades, and an error of 0.1 eV is 0.75 decades at 400 °C.", "one pair's passages over the highest saddle": {"100 °C": {"r²SCAN": -42.1, "PBEsol": -44.1, "RPBE": -40.0, "optB86b-vdW": -41.8}, "400 °C": {"r²SCAN": -17.7, "PBEsol": -18.8, "RPBE": -16.5, "optB86b-vdW": -17.6}, "800 °C": {"r²SCAN": -6.4, "PBEsol": -7.1, "RPBE": -5.7, "optB86b-vdW": -6.3}}}, "the lowest form, in r²SCAN": {"form": "The guest is on a site of Mo, 0.01 Å from its centre. Empty site: Mo (5.6 Å from the guest).", "guest's nearest atoms' distances, Å": {"P": [2.48, 2.48, 2.49, 2.49, 2.49, 2.49], "Mo": [3.19, 3.19]}, "guest's Bader charge, e": 1.27, "guest's Bader volume, Å³": 12.8, "guest's moment, μB": 0.0, "relaxation volume, Å³": 0.2, "atoms around the guest (x y z from it, Å)": "P 0.00 1.90 -1.60; P 0.00 1.90 1.60; P 1.64 -0.96 -1.61; P 1.64 -0.96 1.61; P -1.64 -0.96 -1.61; P -1.64 -0.96 1.61; Mo 0.00 0.00 -3.19; Mo 0.00 0.00 3.19; Mo -1.63 2.79 0.00; Mo 1.63 2.79 0.00; Mo -3.25 -0.01 0.00; Mo 3.25 -0.01 0.00; Mo -1.63 -2.83 0.00; Mo 1.63 -2.83 0.00"}, "the highest saddle, in r²SCAN": {"on a hop in which": "an atom of Mo moves 3.27 Å", "that atom's nearest atoms' distances, Å": {"P": [2.3, 2.3, 2.53, 2.53, 2.89, 2.9], "Mo": [2.63]}, "guest's nearest atoms' distances, Å": {"P": [2.46, 2.46, 2.47, 2.47, 2.52, 2.52], "Mo": [3.18, 3.2]}, "guest's Bader charge, e": 1.27, "guest's Bader volume, Å³": 13.1, "guest's moment, μB": 0.01, "relaxation volume, Å³": 7.1, "atoms around the guest (x y z from it, Å)": "P -1.59 -0.98 -1.61; P -1.59 -0.98 1.61; P 0.06 1.88 -1.60; P 0.06 1.88 1.60; P 1.53 -0.95 1.76; P 1.53 -0.95 -1.76; Mo -3.18 -0.02 0.00; Mo -1.56 2.79 0.00; Mo 0.00 0.02 -3.23; Mo 0.00 0.02 3.23; Mo 2.98 -1.25 0.00; Mo -1.58 -2.84 0.00; Mo 1.68 2.80 0.00"}, "path": {"about": "Energies here are r²SCAN's with the quicker settings, over form A, which is the lowest with the final ones. These hops can be repeated without end, and each round advances the guest by 2.8 Å along [1 -1 0] on average.", "forms": {"A": {"energy, eV": 0.0, "form": "The guest is on a site of Mo, 0.01 Å from its centre. Empty site: Mo (5.6 Å from the guest)."}, "B": {"energy, eV": 0.03, "form": "The guest is on a site of Mo, 0.0 Å from its centre. Empty site: Mo (5.6 Å from the guest)."}, "C": {"energy, eV": 3.79, "form": "The guest is on a site of Mo, 0.01 Å from its centre. Empty or shared sites: Mo (3.2 Å from the guest), Mo (5.6 Å from the guest). An atom of Mo (4.5 Å from the guest) lies off the sites, 2.27 Å from an atom of P."}, "D": {"energy, eV": 0.03, "form": "The guest is on a site of Mo, 0.01 Å from its centre. Empty site: Mo (3.2 Å from the guest)."}}, "hops": [{"from": "B", "to": "C", "in which": "an atom of Mo moves 1.64 Å", "top, eV": 3.91}, {"from": "C", "to": "D", "in which": "an atom of Mo moves 1.68 Å", "top, eV": 3.98}, {"from": "D", "to": "D", "in which": "an atom of Mo moves 3.27 Å", "top, eV": 3.99}, {"from": "D", "to": "D", "in which": "the guest moves 3.22 Å", "top, eV": 3.72}, {"from": "D", "to": "C", "in which": "an atom of Mo moves 1.68 Å", "top, eV": 3.98}, {"from": "C", "to": "B", "in which": "an atom of Mo moves 1.64 Å", "top, eV": 3.91}]}, "notes_on_the_results": {"doubts": ["The final run for the highest saddle fell 0.07 eV into another electronic or magnetic state, and the atoms weren't relaxed again.", "The final run for another saddle fell 0.07 eV into another electronic or magnetic state, and the atoms weren't relaxed again."]}, "run_times": ["r²SCAN relaxation of the perfect supercell, in our DFT code (128 atoms): 72 s on 16 vCPUs (AMD EPYC).", "r²SCAN single points at the full cutoff, on the fine mesh with a search for lower electronic states, and on the coarse mesh, in our DFT code (128 atoms): 1,116 s on 16 vCPUs (Intel Xeon).", "single points in PBEsol, RPBE, optB86b-vdW, in our DFT code, 2 runs (127 to 128 atoms): 131 to 164 s each on 8 vCPUs (AMD EPYC).", "relaxations of a reference crystal or molecule in each functional, in our DFT code, 8 runs (1 to 8 atoms): 4 to 62 s each on 8 vCPUs (AMD EPYC).", "a search for forms and paths with the learned potential PET-OMat-S 1.0, which only proposes structures (127 atoms): 833 s on 8 vCPUs (AMD EPYC).", "a stretch of the search for the lowest path, which is many r²SCAN relaxations and elastic bands, in our DFT code (127 atoms): 189 s on one H100.", "r²SCAN single points at the full cutoff, on the fine mesh with a search for lower electronic states, and on the coarse mesh, in our DFT code, 10 runs (127 to 128 atoms): 39 to 88 s each on one H100.", "single points in PBEsol, RPBE, optB86b-vdW, in our DFT code, 2 runs (127 to 128 atoms): 17 to 225 s each on one H100.", "a search for single sites' forms with the learned potential PET-OMat-S 1.0, which only proposes structures, 2 runs (127 to 128 atoms): 73 to 412 s each on 4 vCPUs (AMD EPYC).", "r²SCAN relaxations of one site, in our DFT code, 2 runs (127 to 128 atoms): 73 to 462 s each on 8 vCPUs (AMD EPYC, AMD EPYC 9755).", "r²SCAN single points at the full cutoff, on the fine mesh with a search for lower electronic states, and on the coarse mesh, in our DFT code (127 atoms): 407 s on 32 vCPUs (AMD EPYC)."]}